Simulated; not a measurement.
{"formula": "LaBi3Te6", "space_group": "P2_1/m", "property": "point defect", "of": {"defect": "Bi vacancy", "site": ["Bi", "2e", 0.6028, 0.25, 0.1483]}, "method": {"name": "r²SCAN+rVV10 supercell at one k-point, searched from several starting structures in PBEsol, corrected for its size, and set against HSE06's band edges", "program": "VASP 6.6.1, with our DFT code for the band edges and the permittivity, and pydefect 0.10.1 for the correction"}, "notes": ["Charges from +1 to −3 were calculated, in a supercell of 60 atoms whose images lie 13.1 Å apart. There, at one mean-value k-point, away from Γ, VASP relaxed 34 defect structures with PBEsol, and then, with r²SCAN+rVV10, the best at each charge that the defect held. A relaxation stops, often at its first step in the second functional, once it is predicted to gain under 4 meV more in the first or 8 meV in the second, and that gain is counted. One that runs out of steps may have up to 50 meV left. The size correction (after Kumagai and Oba) uses a static permittivity of 25 to 43 by axis. Of three sites it is on the one that is lowest at a charge of −3, by 0.27 and 0.55 eV in PBEsol. Its other charges were started only there, and on another site its levels may differ.", "At a charge of −1 or above, the vacancy's holes can bond the anions around it in many ways. So further starting structures brought those anions together, or moved one towards the empty site. The most promising new structures, if any, were also relaxed in r²SCAN+rVV10, and count where it finds them clearly lower. A still lower one isn't ruled out.", "Only the nearest neighbours are listed, so longer bonds may be left out.", "The remaining notes are on the crystal's structure and ground state.", "The ground state's band edges weren't searched for again with spin–orbit coupling, so its gap with that may be too wide. The ground state's two gaps alone don't show whether spin–orbit coupling has inverted the bands.", "Without spin–orbit coupling, the gap in r²SCAN+rVV10 of a compound of Pb, Bi or Po can be far wider than the real one, as it is in PbTe and Bi₂Te₃.", "With spin–orbit coupling a gap in r²SCAN+rVV10 is usually too narrow, unless the bands are inverted, so it needn't be nearer the real one than the gap without."], "values": {"host_band_gap_eV": 1.13, "stable_charges": [1, -1, -3], "transition_levels": [{"charges": "+1/-1", "above_valence_band_eV": 0.17, "below_conduction_band_eV": 0.96}, {"charges": "-1/-3", "above_valence_band_eV": 0.41, "below_conduction_band_eV": 0.71}], "formation_energy_with_fermi_level_at_valence_band_top_eV": {"+1": 1.4, "-1": 1.74, "-2": 2.4, "-3": 2.56}, "formation_energy_with_fermi_level_in_mid_gap_eV": 0.87, "growth_for_these_energies": {"favours_the_defect": "most", "chemical_potentials_from_elements_at_0_K_eV": {"Bi": -0.04}, "in_equilibrium_with": ["the phases into which the crystal would decompose, in its place", "solid Bi₄Te₃ from the Materials Project", "solid Bi₂Te₃ from the Materials Project"]}, "capture_of_a_carrier": {"charge_before": -2, "captures": "hole", "zero_phonon_line_eV": 0.66, "relaxation_energy_eV": 0.39, "mean_phonon_energy_meV": 4, "huang_rhys_factor": 105.3, "classical_barrier_to_nonradiative_capture_eV": 0.05, "emission_peak_if_radiative_eV": null, "emission_width_at_300_K_eV": null}}, "structure": {"cell": {"a": 13.141, "b": 4.403, "c": 13.132, "beta": 110.34}, "sites": [["La", "2e", 0.1959, 0.25, 0.0437], ["Bi", "2e", 0.3423, 0.25, 0.4501], ["Bi", "2e", 0.6028, 0.25, 0.1483], ["Bi", "2e", 0.9598, 0.25, 0.6953], ["Te", "2e", 0.1217, 0.25, 0.4759], ["Te", "2e", 0.2342, 0.25, 0.8005], ["Te", "2e", 0.5626, 0.25, 0.3862], ["Te", "2e", 0.6011, 0.25, 0.9201], ["Te", "2e", 0.7577, 0.25, 0.7478], ["Te", "2e", 0.9721, 0.25, 0.1081]], "relaxed_in": "r²SCAN+rVV10", "starting_structure": "a calculated one from the Alexandria database"}, "ground_state": {"method": "r²SCAN+rVV10", "program": "our DFT code", "energy_above_hull_meV_per_atom": 27, "magnetic_order": "none"}, "notes_on_the_results": {"notes": ["Aligned by the mean electrostatic potential, HSE06's valence-band top lies 0.15 eV below r²SCAN+rVV10's, and its conduction-band bottom 0.08 eV above r²SCAN+rVV10's, whose gap is 0.90 eV with the supercell's settings. These values leave out spin–orbit coupling, which narrows the ground state's gap by 0.79 eV. Unless it is said below, a deep level stays put while those edges move, so its depth changes by that edge's shift.", "The level (+1/−1) takes more than one electron at once (negative U), and there the charge 0 lies 0.16 eV higher by a hydrogen-like estimate. The level (−1/−3) takes more than one electron at once (negative U), and there the charge −2 lies 0.25 eV higher.", "At a charge of −3, its 6 nearest Te (at first 2.98 to 3.34 Å away) move by up to 0.2 Å inwards. At a charge of −1, its 6 nearest Te (at first 2.98 to 3.34 Å away) move by up to 0.7 Å inwards, and two Te have formed a bond of 2.81 Å. At a charge of +1, one Te atom nearby moves 1.0 Å away from the site, and then has 1 Te at 2.89 Å, 2 Bi at 3.04 to 3.21 Å and 1 La at 3.32 Å, while 2 other Te atoms move 0.8 Å towards the site, and 4 atoms have between them formed 2 Te–Te bonds of 2.78 to 2.89 Å.", "These energies put the crystal 27 meV per atom above its competing phases of other formulas, which is within the functional's error, so it is taken as level with them, which narrows the chemical potentials' range or fixes them.", "At a charge of −2 the defect can capture a hole from the valence-band top, which frees 0.66 eV. The atoms then move, by 10.4 amu^½ Å in mass-weighted distance, and give 0.39 eV to phonons, so the emission peaks at 0.27 eV. Of that relaxation, 0.06 eV is the correction for the cell's size, mostly for the ions' polarisation beyond it. The motion and its forces are only those within the cell. By the forces that set off that motion, the phonons' mean energy is 4 meV, and so the Huang–Rhys factor is 105. That makes the band 0.09 eV wide at half its height in the cold, and 0.33 eV at 300 K. The two states' parabolas cross 0.05 eV up, which is the classical barrier to capture without light. Any error in HSE06's gap passes into these energies. This capture is at the level (−1/−2), 0.66 eV above the valence-band top and 0.47 eV below the conduction-band bottom. That isn't among the levels above, since the state at a charge of −2 misses being stable by 0.25 eV where it comes nearest. In that state, with one unpaired electron and 46% of the atoms' spin on two Te, its 6 nearest Te (at first 2.98 to 3.34 Å away) move by up to 0.3 Å inwards. Stiff modes rule the phonons' mean energy, so the Huang–Rhys factor is a lower bound. By these energies so much of what the capture frees goes to phonons that it would hardly give light, so its peak and width are only for information. In our tests in GaN, this method's emission peaks were 0.15 to 0.9 eV too low.", "With the Fermi level less than 0.27 eV below the conduction-band bottom its energy is below zero, so it would form until it had pushed the Fermi level back."], "on_the_method": {"known_error": "This sort of defect wasn't checked systematically, but donors' levels deeper than 0.1 eV were 0.4 eV from measured ones on average, and anion vacancies' 0.6 eV; formation energies were 0.5 eV off for Schottky and Frenkel pairs, nearly all in halides, and a like calculation of neutral oxygen vacancies was 0.8 eV off."}}, "run_times": {"this_property": ["Our DFT code, r²SCAN single point (20 atoms, 18 k-points): 17 s on 4 vCPUs (AMD EPYC).", "Our DFT code, r²SCAN single point (20 atoms, 56 k-points): 16 s on 16 vCPUs (AMD EPYC).", "Our DFT code, r²SCAN single point with band energies, 4 runs (20 atoms): from 13 s (36 k-points, bands at 4 k-points) to 28 s (18 k-points, bands at 45 k-points) on 16 vCPUs (AMD EPYC), summing to 90 s.", "Our DFT code, HSE06 single point with band energies (20 atoms, 18 k-points, bands at 3 k-points): 6.2 min on 32 vCPUs (AMD EPYC).", "Our DFT code, r²SCAN DFPT Γ-point phonons, permittivity and Born charges with their ground state (20 atoms, 36 k-points, 256-point k-mesh for the field's response in a reduced basis): 54 min on 16 vCPUs (AMD EPYC).", "Our DFT code, r²SCAN DFPT permittivity and Born charges with their ground state (20 atoms, 140 k-points, further k-points of its own for the field's response): 6.6 min on 16 vCPUs (AMD EPYC).", "pydefect, finite-size charge corrections, 38 runs: 2 to 5 s each on 4 vCPUs, summing to 1.8 min.", "Its runs, timed or not, include those on the perfect crystal, and any on an element, but not those behind its hull of competing phases."]}}